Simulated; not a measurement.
{"property": "hyperfine couplings of a paramagnetic defect, as ESR and ENDOR would see them", "host": "α-Al₂O₃", "formula": "Al2O3", "defect": "Ca on a site of Al next to a vacancy of O", "symbol": "Ca_Al–v_O", "charge": 0, "spin_S": "1/2", "method": "Every coupling is calculated by DFT, and not measured, in the plane-wave PAW program VASP 6.6.1 (a patched build), with the tensors as in Szász, Hornos, Marsman and Gali (Phys. Rev. B 88, 075202). Each is under its method's name: the screened hybrid HSE06; DD-PBE0, an unscreened hybrid with a share of 1/ε∞ = 0.322 of exact exchange (with ε∞ from r²SCAN in our DFT code); the meta-GGA r²SCAN; or the GGA PBEsol. With less exact exchange a trapped carrier tends to spread further. The cell has 190 sites, on r²SCAN's lattice from our DFT code, with the Γ point alone, a cutoff of 400 eV and the PAW files Al_GW, Ca_sv_GW and O. The starting structure and the spin came from an earlier search over sites, shapes and spins, in r²SCAN and HSE06 in our DFT code. HSE06 relaxed it at that spin, aiming at forces under 0.05 eV/Å. Each method was then made self-consistent at that one structure and spin, from HSE06's orbitals. The contact term includes VASP's perturbative term for the core's polarisation at O, which VASP finds with a GGA's potential in every method. It leaves out the frozen core's polarisation at Al and Ca. The calculation is scalar-relativistic, with no spin–orbit coupling, and so has no g shift and no orbital term. It has no vibrations either. Nuclear spins, moments and abundances are from EasySpin's table, after Stone (IAEA INDC(NDS)-0658 and 0650).", "lab_check": "For nuclei other than transition-metal guests' own, the method passed its check against 73 measured couplings of 45 centres: HSE06's median error in a coupling's size was 7%, with 65 within 30%. DD-PBE0's was 7%, r²SCAN's 10% and PBEsol's 19%. HSE06's median error in 16 measured quadrupole couplings' sizes was 8%, and 58 of 71 centres had the point group of their source's model. Signs weren't checked, and many of the measured values were read from abstracts or from others' tables. Another 8 measured centres have no finished calculation.", "known_error": "In tests in HSE06 on a few centres, the largest coupling of the atom with the most spin changed by up to 7% in a cell twice as large (5 centres, in SiC, AlN, Si₃N₄ and HfO₂), by up to 3% with a higher cutoff and finer grids (9 centres), and by under 1% when relaxed further (10). In the first two of those tests, weaker couplings changed by up to 11% and 6%. All of those were at the Γ point. For five more centres in smaller cells of InGaZnO₄, In₂O₃ and ZnO, three of them at a mean-value point, the higher cutoff and finer grids changed none by over 4%. In narrower gaps the spin reaches further, and the errors are larger: for Se⁺ in Si, in PBEsol, 512 sites on a mesh changed the nearest Si's coupling by about 20%, and a weaker one by over a factor of two. Each PAW file was tested on a few small radicals or free ions, against all-electron X2C in PySCF in the same functional, with the coupling's operator by our own code. Each isotope below has VASP's error in a for the worst test with s-like spin, and for the worst with pure p or d spin, whose a comes from polarisation alone, where there was such a test. Those errors are percentages of the all-electron HSE06 value, and a positive one lies on the side away from zero. With p or d spin, much of r²SCAN's and PBEsol's difference from HSE06 in a is this error in the core's treatment, so b and the atoms' spins compare the functionals more fairly. The field gradients weren't tested in that way. Quadrupole couplings of B, Zn, Ga, Ge and In may be somewhat off. Searching 61 defects again, with three times the random moves, found a lower state at 7 of their 183 stable charges (4%).", "definitions": "Couplings are for H = S·A·I, with the state's whole spin S, and include the sign of the isotope's magnetic moment. The isotropic part a is the contact term. The axial part b is half of the dipolar principal value of largest size, so an axial tensor has a + 2b along its axis and a − b across it. At g = 2, 28.0 MHz splits a line by 1 mT. Vzz is the electric field gradient's principal value of largest size, and η is |Vxx − Vyy|/|Vzz|. In the methods other than HSE06, b and Vzz are from the principal values whose axes lie nearest to HSE06's. An atom's spin is the net spin, in electrons, of all the space that is nearer to it than to any other atom, so a vacancy's is shared among its neighbours. The parts by angular momentum are those within its PAW sphere, which misses much of a diffuse orbital and can take in some of a neighbour's. Places are in Å from the defect's middle. They and the axes are in the Cartesian frame of the primitive cell below. A small v is a vacancy.", "notes": ["The quadrupole coupling of Al may be somewhat too small, through its PAW file."], "structure_in_HSE06": {"in_words": "One Ca lies 0.42 Å from a 6-fold site of Al, with 5 O at 2.09 to 2.44 Å. A 4-fold site of O is empty, 1.51 Å from the Ca.", "atoms_as_element_x_y_z_spin": ["Ca -0.40 0.60 -0.24 0.18", "Al -0.57 -2.09 1.16 0.27", "Al 1.92 -0.64 1.60 0.16", "O 0.31 2.49 0.28 0.00", "O -2.43 0.65 0.27 0.00", "Al 2.00 -0.62 -1.22 0.08", "O -1.31 -0.55 -1.99 0.01", "O 1.04 0.71 -2.01 0.00", "O -1.25 2.08 -1.98 0.00", "O 2.51 0.63 0.21 0.03", "O 2.57 -1.84 0.23 0.06"]}, "spin_on_all_atoms_by_element": {"HSE06": {"Al": 0.53, "Ca": 0.18, "O": 0.29}, "DD-PBE0": {"Al": 0.53, "Ca": 0.18, "O": 0.29}, "r²SCAN": {"Al": 0.52, "Ca": 0.18, "O": 0.29}, "PBEsol": {"Al": 0.52, "Ca": 0.18, "O": 0.3}}, "isotopes": {"⁴³Ca": {"I": "7/2", "γ/2π_MHz/T": -2.869, "Q_barn": -0.0408, "natural_abundance_percent": 0.135, "tests_on_radicals": {"with s-like spin": {"all_electron_a_in_HSE06_MHz": -299, "VASP's_error_percent": {"HSE06": 2, "r²SCAN": 3, "PBEsol": 3}}, "VASP's_error_in_b_in_HSE06_percent": -3}}, "²⁷Al": {"I": "5/2", "γ/2π_MHz/T": 11.103, "Q_barn": 0.1466, "natural_abundance_percent": 100.0, "tests_on_radicals": {"with s-like spin": {"all_electron_a_in_HSE06_MHz": 640, "VASP's_error_percent": {"HSE06": -1, "r²SCAN": -5, "PBEsol": 0}}, "with pure p spin": {"all_electron_a_in_HSE06_MHz": -118, "VASP's_error_percent": {"HSE06": 4, "r²SCAN": 11, "PBEsol": -4}}, "VASP's_error_in_b_in_HSE06_percent": 0}}, "¹⁷O": {"I": "5/2", "γ/2π_MHz/T": -5.774, "Q_barn": -0.0256, "natural_abundance_percent": 0.038, "tests_on_radicals": {"with s-like spin": {"all_electron_a_in_HSE06_MHz": -275, "VASP's_error_percent": {"HSE06": 3, "r²SCAN": 15, "PBEsol": 6}}, "with pure p spin": {"all_electron_a_in_HSE06_MHz": -58.8, "VASP's_error_percent": {"HSE06": 5, "r²SCAN": 69, "PBEsol": 19}}, "VASP's_error_in_b_in_HSE06_percent": 2}}}, "about_the_shells": "No symmetry was imposed on the runs. The approximate point group has those of the crystal's operations that keep the nearby atoms within 0.07 Å (0.2 Å in a flexible network, if its bonds match), and the main spins and their couplings within 15%, in HSE06 or on a mesh if one was run. Spins and tensors are averaged over it, since the supercell and its k-point often have less symmetry than the defect. Where they split like nuclei by more than that, the group found is too low. A shell is the nuclei of one element that lie about as far from the defect's middle and whose principal values match within about 5% of the largest, by symmetry or by chance. Its values are their mean, and its place, neighbours and axis are those of one of them. Only the defect's own atoms, those with the most spin and the most strongly coupled are given, and none that lies nearly as close to the defect's image in the next cell. The values are for one frozen structure, whose spin can be gathered on fewer atoms than ESR finds. A real centre that hops or tunnels between like distortions shows their average, and one on another of the host's sites may differ.", "approximate_point_group": "C1", "shells": [{"nucleus": "⁴³Ca", "count": 1, "role": "the defect's own", "place_Å": "-0.40 0.60 -0.24", "from_the_nearest_atom_with_the_most_spin_Å": 3.03, "neighbours": "5 O at 2.09 to 2.44 Å", "spin_on_each_atom": {"HSE06": 0.185, "DD-PBE0": 0.185, "r²SCAN": 0.185, "PBEsol": 0.182}, "spin_in_its_sphere_in_HSE06": {"s": 0.036, "p": 0.012, "d": 0.044}, "isotropic_a_MHz": {"HSE06": -77.8, "DD-PBE0": -79.1, "r²SCAN": -78.6, "PBEsol": -74.5}, "axial_b_MHz": {"HSE06": -7.29, "DD-PBE0": -7.35, "r²SCAN": -7.45, "PBEsol": -7.17}, "principal_values_in_HSE06_MHz": [-92.4, -70.6, -70.4], "axis_of_b_in_HSE06": "-0.46 0.82 -0.35", "quadrupole_coupling_eQVzz/h_MHz": {"HSE06": -4.6, "DD-PBE0": -4.61, "r²SCAN": -4.65, "PBEsol": -4.61}, "η_in_HSE06": 0.56}, {"nucleus": "²⁷Al", "count": 1, "role": "the one with the most spin in HSE06", "place_Å": "-0.57 -2.09 1.16", "neighbours": "5 O at 1.83 to 1.96 Å", "spin_on_each_atom": {"HSE06": 0.268, "DD-PBE0": 0.27, "r²SCAN": 0.266, "PBEsol": 0.256}, "spin_in_its_sphere_in_HSE06": {"s": 0.027, "p": 0.042, "d": 0.015}, "isotropic_a_MHz": {"HSE06": 241, "DD-PBE0": 240, "r²SCAN": 248, "PBEsol": 249}, "axial_b_MHz": {"HSE06": 19.1, "DD-PBE0": 19.1, "r²SCAN": 19.0, "PBEsol": 18.3}, "principal_values_in_HSE06_MHz": [279, 222, 222], "axis_of_b_in_HSE06": "0.49 0.71 -0.50", "quadrupole_coupling_eQVzz/h_MHz": {"HSE06": 2.95, "DD-PBE0": 2.96, "r²SCAN": 2.48, "PBEsol": 3.0}, "η_in_HSE06": 0.93}, {"nucleus": "²⁷Al", "count": 1, "place_Å": "1.92 -0.64 1.60", "from_the_nearest_atom_with_the_most_spin_Å": 2.91, "neighbours": "5 O at 1.80 to 1.97 Å", "spin_on_each_atom": {"HSE06": 0.16, "DD-PBE0": 0.161, "r²SCAN": 0.158, "PBEsol": 0.154}, "spin_in_its_sphere_in_HSE06": {"s": 0.009, "p": 0.021, "d": 0.012}, "isotropic_a_MHz": {"HSE06": 82.8, "DD-PBE0": 81.3, "r²SCAN": 83.6, "PBEsol": 93.2}, "axial_b_MHz": {"HSE06": 10.5, "DD-PBE0": 10.5, "r²SCAN": 10.4, "PBEsol": 10.3}, "principal_values_in_HSE06_MHz": [104, 72.3, 72.2], "axis_of_b_in_HSE06": "0.79 -0.01 0.61", "quadrupole_coupling_eQVzz/h_MHz": {"HSE06": 3.74, "DD-PBE0": 3.79, "r²SCAN": 3.46, "PBEsol": 3.57}, "η_in_HSE06": 0.48}, {"nucleus": "¹⁷O", "count": 1, "place_Å": "0.94 -1.99 2.41", "from_the_nearest_atom_with_the_most_spin_Å": 1.96, "neighbours": "4 Al at 1.85 to 1.98 Å", "spin_on_each_atom": {"HSE06": 0.048, "DD-PBE0": 0.048, "r²SCAN": 0.049, "PBEsol": 0.048}, "spin_in_its_sphere_in_HSE06": {"s": 0.005, "p": 0.031}, "isotropic_a_MHz": {"HSE06": -48.4, "DD-PBE0": -49.1, "r²SCAN": -50.9, "PBEsol": -45.6}, "core's_part_of_a_in_HSE06_MHz": 4.79, "axial_b_MHz": {"HSE06": -6.99, "DD-PBE0": -7.04, "r²SCAN": -7.4, "PBEsol": -6.73}, "principal_values_in_HSE06_MHz": [-62.3, -41.5, -41.3], "axis_of_b_in_HSE06": "0.22 -0.43 0.88", "quadrupole_coupling_eQVzz/h_MHz": {"HSE06": 2.63, "DD-PBE0": 2.63, "r²SCAN": 2.55, "PBEsol": 2.48}, "η_in_HSE06": 0.5}, {"nucleus": "¹⁷O", "count": 1, "place_Å": "2.57 -1.84 0.23", "from_the_nearest_atom_with_the_most_spin_Å": 3.28, "neighbours": "4 Al at 1.87 to 1.98 Å", "spin_on_each_atom": {"HSE06": 0.055, "DD-PBE0": 0.055, "r²SCAN": 0.056, "PBEsol": 0.056}, "spin_in_its_sphere_in_HSE06": {"s": 0.004, "p": 0.028}, "isotropic_a_MHz": {"HSE06": -38.1, "DD-PBE0": -38.6, "r²SCAN": -41.1, "PBEsol": -36.9}, "core's_part_of_a_in_HSE06_MHz": 4.42, "axial_b_MHz": {"HSE06": -6.35, "DD-PBE0": -6.39, "r²SCAN": -6.85, "PBEsol": -6.24}, "principal_values_in_HSE06_MHz": [-50.8, -31.8, -31.7], "axis_of_b_in_HSE06": "0.87 -0.47 -0.10", "quadrupole_coupling_eQVzz/h_MHz": {"HSE06": 2.24, "DD-PBE0": 2.24, "r²SCAN": 2.17, "PBEsol": 2.1}, "η_in_HSE06": 0.46}, {"nucleus": "²⁷Al", "count": 1, "place_Å": "2.00 -0.62 -1.22", "from_the_nearest_atom_with_the_most_spin_Å": 3.79, "neighbours": "5 O at 1.76 to 1.98 Å", "spin_on_each_atom": {"HSE06": 0.081, "DD-PBE0": 0.08, "r²SCAN": 0.079, "PBEsol": 0.083}, "spin_in_its_sphere_in_HSE06": {"s": 0.003, "p": 0.009, "d": 0.006}, "isotropic_a_MHz": {"HSE06": 30.1, "DD-PBE0": 28.2, "r²SCAN": 31.4, "PBEsol": 40.9}, "axial_b_MHz": {"HSE06": 5.06, "DD-PBE0": 4.97, "r²SCAN": 5.01, "PBEsol": 5.44}, "principal_values_in_HSE06_MHz": [40.2, 25.1, 25.0], "axis_of_b_in_HSE06": "0.77 0.05 -0.64", "quadrupole_coupling_eQVzz/h_MHz": {"HSE06": 6.16, "DD-PBE0": 6.26, "r²SCAN": 5.79, "PBEsol": 5.8}, "η_in_HSE06": 0.28}, {"nucleus": "¹⁷O", "count": 1, "place_Å": "2.51 0.63 0.21", "from_the_nearest_atom_with_the_most_spin_Å": 4.22, "neighbours": "4 Al at 1.91 to 1.97 Å", "spin_on_each_atom": {"HSE06": 0.033, "DD-PBE0": 0.033, "r²SCAN": 0.033, "PBEsol": 0.034}, "spin_in_its_sphere_in_HSE06": {"s": 0.003, "p": 0.018}, "isotropic_a_MHz": {"HSE06": -27.2, "DD-PBE0": -27.2, "r²SCAN": -29.7, "PBEsol": -27.5}, "core's_part_of_a_in_HSE06_MHz": 2.85, "axial_b_MHz": {"HSE06": -4.26, "DD-PBE0": -4.29, "r²SCAN": -4.57, "PBEsol": -4.16}, "principal_values_in_HSE06_MHz": [-35.7, -23.0, -22.9], "axis_of_b_in_HSE06": "0.81 0.59 0.02", "quadrupole_coupling_eQVzz/h_MHz": {"HSE06": 2.89, "DD-PBE0": 2.89, "r²SCAN": 2.83, "PBEsol": 2.73}, "η_in_HSE06": 0.31}, {"nucleus": "¹⁷O", "count": 1, "place_Å": "-1.24 -0.70 2.35", "from_the_nearest_atom_with_the_most_spin_Å": 1.95, "neighbours": "4 Al at 1.87 to 2.04 Å", "spin_on_each_atom": {"HSE06": 0.032, "DD-PBE0": 0.032, "r²SCAN": 0.032, "PBEsol": 0.033}, "spin_in_its_sphere_in_HSE06": {"s": 0.002, "p": 0.019}, "isotropic_a_MHz": {"HSE06": -20.9, "DD-PBE0": -21.3, "r²SCAN": -22.5, "PBEsol": -19.8}, "core's_part_of_a_in_HSE06_MHz": 3.13, "axial_b_MHz": {"HSE06": -4.39, "DD-PBE0": -4.43, "r²SCAN": -4.67, "PBEsol": -4.18}, "principal_values_in_HSE06_MHz": [-29.7, -16.6, -16.5], "axis_of_b_in_HSE06": "-0.59 0.04 0.81", "quadrupole_coupling_eQVzz/h_MHz": {"HSE06": 1.54, "DD-PBE0": 1.55, "r²SCAN": 1.4, "PBEsol": 1.38}, "η_in_HSE06": 0.52}], "agreement_between_methods": {"about": "Each is against HSE06. The overlap is 1 − Σ|s − s′|/Σ(|s| + |s′|) over all atoms, and is 1 where their spins are the same. The counts and the mean are over the shells above that have a principal value of 5 MHz or more in HSE06, and the mean is of the changes' sizes, in the principal value whose axis lies nearest to that of HSE06's largest.", "DD-PBE0": {"overlap_of_the_atoms'_spins": 1.0, "shells_with_the_same_sign_of_a": "8 of 8", "same_strongest_shell": true, "mean_change_in_the_largest_principal_value_percent": 2}, "r²SCAN": {"overlap_of_the_atoms'_spins": 0.99, "shells_with_the_same_sign_of_a": "8 of 8", "same_strongest_shell": true, "mean_change_in_the_largest_principal_value_percent": 5}, "PBEsol": {"overlap_of_the_atoms'_spins": 0.98, "shells_with_the_same_sign_of_a": "8 of 8", "same_strongest_shell": true, "mean_change_in_the_largest_principal_value_percent": 7}}, "host_crystal": {"space_group": "R-3c", "primitive_cell_Å": ["-4.7596 0.0000 0.0000", "2.3798 -4.1219 0.0000", "-2.3798 1.3740 4.3321"], "supercell_matrix": [[-2, -3, -1], [0, 2, -1], [3, 0, -1]], "nearest_image_Å": 12.7}, "run_times": ["a rough start in PBEsol or PBEsol+U, an HSE06 relaxation, and the couplings in HSE06 and then in the three other methods, in VASP (189 atoms): 4,927 s on 16 vCPUs (AMD EPYC)."]}